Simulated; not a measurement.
{"formula": "Ba8PN3I4", "space_group": "R-3m", "property": "orbital make-up of the electronic states", "method": {"name": "r²SCAN+rVV10, with Löwdin's projections of the states", "program": "our DFT code", "known_error": "In our tests on 61 crystals, our DFT code and VASP agreed within 0.05 eV on a centre and 1 point on a share nine times in ten, but another choice of orbitals often changes a share by 10 to 60% of itself, and typically moves a centre by 0.1 eV, or by 0.3 for an early metal's d and 0.7 for a metal's p."}, "notes": ["Our DFT code projects the states on free atoms' orbitals, made orthogonal by Löwdin's method, and our own script averages over energy, so counts and shares are approximate.", "A shell's centre is the mean energy of the middle 80% of its filled states, over all its element's atoms, and its marks are the means around their 10% and 90% points. Its count includes its share of the bonds, so a formally empty shell has one too.", "What a shell has below the lowest energy that is counted, as in the 2s bands of N, O and F, is left out, so its count can be short.", "Energies are from the valence-band top, and states are counted down to −12 eV, or −17 for Ba 5p. A shell may have gaps between its marks, so its centre is a mean and needn't be a level. Weight in a distant band can pull a mark far out, and the centre too.", "The shares of the highest filled and the lowest empty state are means over any states that are degenerate with them. Those within 0.3 eV can differ, since a flatter band nearby can outweigh that state.", "The rest of the states lies in shells that aren't named, such as most elements' outer s, or in no orbital, as between the atoms. Most metals' empty p shells aren't projected on, so their neighbours' counts and shares take in part of that weight.", "The empty d shell of Ba is projected on for the shares, and not for the counts.", "The d shell of Ba is wide enough to take in part of the neighbours' states, so its weight in the filled states can be too high.", "These states are calculated without spin–orbit coupling, which would split Ba 5p and I 5p.", "The remaining notes are on the crystal's structure and ground state.", "The gap in r²SCAN+rVV10 is typically 20 to 30% too narrow, by our tests."], "structure": {"cell": {"a": 8.631, "c": 24.89}, "sites": [["Ba", "6c", 0, 0, 0.2737], ["Ba", "18h", 0.1545, 0.8455, 0.6067], ["P", "3a", 0, 0, 0], ["N", "9e", 0.5, 0, 0], ["I", "3b", 0, 0, 0.5], ["I", "9d", 0.5, 0, 0.5]], "relaxed_in": "r²SCAN+rVV10", "starting_structure": "a calculated one from the Alexandria database"}, "values": {"filled_shells": {"Ba 5p": {"electrons_per_atom": 6.0, "centre_eV": -12.81, "lower_mark_eV": -13.7, "upper_mark_eV": -12.0}, "P 3p": {"electrons_per_atom": 4.8, "centre_eV": -0.8, "lower_mark_eV": -1.1, "upper_mark_eV": -0.4}, "N 2p": {"electrons_per_atom": 4.8, "centre_eV": -0.42, "lower_mark_eV": -0.8, "upper_mark_eV": -0.1}, "I 5p": {"electrons_per_atom": 5.7, "centre_eV": -3.47, "lower_mark_eV": -4.2, "upper_mark_eV": -2.6}}, "shares_within_0.3_eV_of_the_valence_band_top_percent": {"N 2p": 69, "Ba 5d": 19, "P 3p": 4, "I 5p": 1, "the rest": 7}, "shares_within_0.3_eV_of_the_conduction_band_bottom_percent": {"Ba 5d": 93, "I 5p": 1, "N 2p": 1, "the rest": 5}, "shares_of_the_highest_filled_state_percent": {"N 2p": 78, "Ba 5d": 11, "I 5p": 2, "P 3p": 1, "the rest": 7}, "shares_of_the_lowest_empty_state_percent": {"Ba 5d": 95, "the rest": 5}}, "ground_state": {"method": "r²SCAN+rVV10", "program": "our DFT code", "energy_above_hull_meV_per_atom": 38, "magnetic_order": "none"}, "notes_on_the_results": {"notes": ["The highest energy at which Ba 5p holds most of the states is −12.16 eV, and the next band begins 1.35 eV above that."]}, "run_times": {"this_property": ["Our DFT code, r²SCAN+rVV10 single point with density of states, 2 runs (16 atoms, 4×4×4 k-mesh, 8×8×8 k-mesh for the density of states): 42 to 53 s each on 16 vCPUs (Intel Xeon).", "Of these, the runs added for the analysis of the shells (methods run: r²SCAN+rVV10) used 14 vCPU-minutes.", "Of these, the runs added for the analysis of the band edges (methods run: r²SCAN+rVV10) used 11 vCPU-minutes.", "A calculation may also rest on runs that weren't added for it."]}}